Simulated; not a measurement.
{"formula": "Sc2PtCu2AuAl2", "space_group": "P-4m2", "property": "optical response and colour of a metal", "method": {"name": "r²SCAN", "program": "dft", "known_error": "In our tests on 21 metals, its reflectance near 633 nm missed the measured one by 4 percentage points in the median, but by 19 to 28 in copper, TiN and AuAl₂, and in an earlier test by 38 in VN."}, "notes": ["The spectrum is that of independent particles, without local fields or spin–orbit coupling. The free electrons' damping isn't calculated, but taken as 0.1 eV. The transitions between bands are smeared by 0.1 eV, and their lifetimes, which would smooth peaks and dips, are left out.", "A reflectance is a flat surface's at normal incidence, and the colour is that of its mirror reflection in daylight. They and ε are means over polarisations. The film is free-standing and has that mean ε, and the sunlight is AM1.5G. The sphere is far smaller than the wavelength, and a value for a range is a mean over photon energy. The dip is the lowest clear local minimum from 390 to 750 nm, and its place is only rough.", "r²SCAN puts the filled d bands of Cu too high, so any transitions from them begin too low, in a true metal by some tenths of an eV.", "The lowest plasmon is taken as the first energy at which ε₁ rises through zero with an ε₂ under 2, or under 5 if that zero is sharp. The strongest peak of energy loss can lie far higher. Over 8 eV ε₁ often grazes zero, so the plasmon can be many eV wide, and another zero could have counted. Its energy hasn't been tested against measurement."], "values": {"unscreened_plasma_energy_of_free_electrons_eV": 4.87, "polarisation_of_plasmon_and_onset": "none, as they are those of the mean ε", "lowest_plasmon_eV": 14.39, "interband_onset_eV": null, "reflectance_percent": {"450 nm": 34, "550 nm": 48, "633 nm": 62, "650 nm": 64}, "permittivity_at_633_nm": {"ε1": -7.9, "ε2": 12}, "dip_in_reflectance": {"wavelength_nm": 420, "reflectance_percent": 32}, "interband_ε2": {"0.5 eV": 32, "0.75 eV": 11, "1 eV": 28, "1.25 eV": 39, "1.5 eV": 26, "2 eV": 11, "3 eV": 8.1, "5 eV": 8.9}, "plasmonic_quality_−ε1/ε2_at_633_nm": 0.66, "colour_CIELAB": {"L*": 76, "a*": 6, "b*": 17, "C*": 18}, "sunlight_absorbed_by_an_opaque_piece_percent": 41, "daylight_through_a_10_nm_film_percent": 41, "width_of_hyperbolic_range_eV": 0.0, "absorption_of_a_small_sphere_in_water_um2_per_um3": {"400 to 700 nm": 23, "700 to 1350 nm": 4.7}, "mean_interband_ε2_from_800_to_2500_nm": 26}, "structure": {"cell": {"a": 4.461, "c": 6.333}, "sites": [["Sc", "2g", 0, 0.5, 0.2462], ["Pt", "1a", 0, 0, 0], ["Cu", "1b", 0.5, 0.5, 0], ["Cu", "1d", 0, 0, 0.5], ["Au", "1c", 0.5, 0.5, 0.5], ["Al", "2g", 0, 0.5, 0.7579]], "relaxed_in": "r²SCAN", "starting_structure": "a calculated one from the Open Quantum Materials Database"}, "ground_state": {"method": "r²SCAN", "program": "dft", "energy_above_hull_meV_per_atom": 70, "magnetic_order": "none"}, "notes_on_the_results": {"notes": ["The free electrons' plasma energy is 4.87 eV (4.9 across c and 4.8 along c). The mean ε₁ first rises through zero at 0.88 eV, but with an ε₂ of 21 that is too damped to count as a plasmon. The lowest zero that is sharp, or has little loss, is the plasmon at 14.39 eV.", "Up to 8 eV, the mean ε₂ of the transitions between bands has local peaks of 42 at 1.2 eV and 12 at 4.3 eV. It is already over 1 at 0.3 eV, the lowest energy that is looked at, so no onset is given. A clear window, in which it stays under 1 just above the plasmon, is looked for only where the plasmon lies under 5 eV.", "Between 0.5 and 5 eV, a small sphere of it in water absorbs with its most prominent peak at 2.44 eV, where its cross-section for each volume is 28 μm² per μm³ and ε is −0.93 + 8.6i for the polarisation that absorbs most. By 5 eV that cross-section has risen further, to 52. The sphere's plasmon needs ε₁ near −3.5 and a small ε₂.", "From 4.92 eV to 5.06 eV, ε₁ is negative for one polarisation and positive for another. But to count as hyperbolic it has to be larger in size than ε₂ in both, and no such range is 0.05 eV wide. Within that stretch it comes nearest at 5.00 eV, where ε is 0.23 + 8.9i across c and −0.22 + 8.9i along c."]}, "run_times": {"this_property": ["r²SCAN single point with independent-particle optics (8 atoms, 490 k-points, 245-point k-mesh for the optics, 108 bands, k·p interpolation between the k-points): 63 s on 4 vCPUs (AMD EPYC)."]}}